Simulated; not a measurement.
{"formula": "WCl4", "space_group": "C2/m", "property": "relaxed structure and ground state", "method": {"name": "PBE+D3", "program": "dft", "in_general": "The crystal is relaxed with density functional theory in a plane-wave PAW code, using PBE+D3, with spin. That is PBE, a GGA functional, with the D3(BJ) correction for dispersion forces. DFT starts from a learned potential's guess (PET-MAD or PET-OMat) where that lies near the starting structure, and from the starting structure too where the guess goes far. A few collinear magnetic orders are tried wherever a moment survives, and the relaxation keeps the starting symmetry unless such an order lowers it. All this is at 0 K, for perfectly ordered crystals, without zero-point energy, spin–orbit coupling or a Hubbard U."}, "structure": {"cell": {"a": 11.822, "b": 6.452, "c": 8.176, "beta": 131.34}, "sites": [["W", "4g", 0, 0.2055, 0], ["Cl", "4i", 0.2196, 0, 0.1841], ["Cl", "4i", 0.3164, 0, 0.8458], ["Cl", "8j", 0.0281, 0.2381, 0.305]], "relaxed_in": "PBE+D3", "starting_structure": "a calculated one from the Materials Project", "before_relaxation": {"space_group": "C2/m", "cell": {"a": 12.186, "b": 6.467, "c": 8.289, "beta": 130.82}, "sites": [["W", "4g", 0, 0.2036, 0], ["Cl", "4i", 0.212, 0, 0.1833], ["Cl", "4i", 0.3233, 0, 0.8472], ["Cl", "8j", 0.0216, 0.2383, 0.295]]}}, "values": {"volume_Å3_per_atom": 23.41, "density_g_per_cm3": 4.62, "formation_energy_eV_per_atom": -0.961, "band_gap_eV": 0.16, "least_direct_gap_eV": 0.25, "magnetic_order": "none"}, "notes_on_the_results": {"notes": ["Relaxed WCl₄: space group C2/m, 10 atoms in the primitive cell, 23.41 Å³ per atom, 4.62 g/cm³", "Neighbours: W has 6 Cl (2 at 2.30, 2 at 2.37 and 2 at 2.51 Å) and 1 W at 2.65 Å [WCl₆ octahedron, angles 82 to 112°]. Cl1 has 2 W at 2.37 Å (68° apart). Cl2 has 2 W at 2.51 Å (98° apart). Cl3 has 1 W at 2.30 Å.", "The strongest bonds, judged by their lengths, form chains, and the shortest contact between those is Cl–Cl at 3.52 Å.", "Formation energy: −0.961 eV per atom, from bcc W (space group Im-3m) and Cl₂ molecules.", "Magnetism: no moments. No lower state came from starting with parallel or opposed spins.", "Band gap (PBE+D3): 0.16 eV, indirect, from a point near k = (1, 0.22, 0) to the zone-boundary point k = (1, 0, −0.5). The least direct gap is 0.25 eV, at a point near k = (0, 0.73, 0). Here k is in the reciprocal axes of the conventional cell."]}, "run_times": {"this_calculation": ["PBE+D3 single point, 14 runs: from 4 s (10 atoms, 72 k-points, light settings) to 13 s (10 atoms, 6×6×6 k-mesh) on 4 vCPUs (AMD EPYC), summing to 1.8 min.", "PBE+D3 single point, 2 runs (20 atoms, 32 k-points, spin-polarised, light settings): 9 s each on 16 vCPUs (AMD EPYC).", "PBE+D3 relaxation, 2 runs (10 atoms): 7 s (180 k-points, 2 steps) and 15 s (100 k-points, 8 steps) on 16 vCPUs (AMD EPYC).", "PBE+D3 single point with band energies (10 atoms, 100 k-points, bands at 171 k-points): 9 s on 16 vCPUs (Intel Xeon).", "PBE+D3 single point with band energies, 2 runs (10 atoms, 100 k-points): 11 s (bands at 15 k-points) and 14 s (bands at 35 k-points) on 4 vCPUs (AMD EPYC).", "s-dftd3, D3 dispersion energies at several volumes (10 atoms): 1 s on 4 vCPUs (AMD EPYC).", "Together these used 22 vCPU-minutes."]}}